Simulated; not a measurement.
{"formula": "FeCl2", "space_group": "C2/m", "property": "lattice thermal conductivity", "of": {"temperature_K": 300}, "method": {"name": "harmonic phonons by finite displacements in r²SCAN+U+rVV10", "program": "Our DFT code for the forces and phonopy 4.13 for the interpolation, with our own scripts for the force constants and sums", "known_error": "In our tests of r²SCAN, 11 of 136 crystals with a measured structure had an imaginary mode, and in 7 crystals whose lowest mode was at 20i to 73i cm⁻¹, VASP's lay within 9 cm⁻¹ of it."}, "notes": ["Wavevectors q are in the reciprocal axes of the conventional cell.", "The remaining notes are on the crystal's structure and ground state.", "In our tests on five chlorides and bromides, the gap in r²SCAN with a U was up to 1.5 eV too narrow.", "r²SCAN+U+rVV10 can choose the wrong magnetic order, or give one to a crystal that really has none.", "With a U, an order of the d orbitals can distort a crystal far more than it really does."], "caution": "Some of these results are doubtful; see the notes after them.", "values": {"conductivity_W_per_m_K": null}, "structure": {"cell": {"a": 6.283, "b": 3.543, "c": 5.809, "beta": 90.01}, "sites": [["Fe", "2a", 0, 0, 0], ["Cl", "4i", 0.3343, 0, 0.7622]], "relaxed_in": "r²SCAN+U+rVV10 (U = 2.5 eV on Fe)", "starting_structure": "a calculated one from the Materials Project"}, "ground_state": {"method": "r²SCAN+U+rVV10", "program": "our DFT code", "energy_above_hull_meV_per_atom": 0, "magnetic_order": "antiferromagnetic"}, "notes_on_the_results": {"notes": ["No conductivity was calculated, since the Boltzmann equation needs every phonon to be real.", "There are imaginary modes at 2 of the 6 wavevectors that were calculated. The lowest calculated mode is 179i cm⁻¹ at the zone-boundary point q = (1, 0, 0). It has 100% of its kinetic energy on Cl, and moves the atoms mostly along b. Cl moves furthest. So the crystal would distort at 0 K, unless zero-point motion prevents it. Heat can make such a structure stable, which harmonic phonons can't show.", "In a magnet with a gap, an imaginary mode of over half the spectrum's highest frequency may mean that the electrons' calculated state is itself unstable, or nearly so, to another order of charges or orbitals. Its size may then be far off, and it needn't show that the real crystal distorts.", "Its d or f orbitals are ordered, and how its modes split depends on which of their states the search found.", "The remaining notes are on the crystal's structure and ground state.", "The crystal's relaxation began in space group P-3m1 with 3 atoms in the primitive cell, and didn't keep that symmetry.", "Learned potentials relaxed some other structures of this formula and put them higher, and DFT didn't calculate them, so one may still be lower."]}, "run_times": {"this_property": ["Our DFT code, r²SCAN+U+rVV10 single point, 13 runs (6 atoms, 128 k-points, spin-polarised): 15 to 61 s each on 4 vCPUs (AMD EPYC), summing to 8.1 min.", "Our DFT code, r²SCAN+U+rVV10 single point, 20 runs (12 atoms, 64 k-points, spin-polarised): 14 to 67 s each on 16 vCPUs (AMD EPYC), summing to 8.8 min.", "Our DFT code, PBEsol+U single point, 4 runs (6 atoms, spin-polarised): from 7 s (42 k-points, light settings) to 14 s (80 k-points) on 4 vCPUs (AMD EPYC), summing to 37 s.", "Our DFT code, PBEsol+U search for the lowest filling of the orbitals, 2 runs (6 atoms, spin-polarised, light settings): 6 s (16 k-points) and 23 s (30 k-points) on 4 vCPUs (AMD EPYC).", "Our DFT code, PBEsol+U relaxation, 2 runs (6 atoms, spin-polarised): 15 s (64 k-points, 2 steps) and 45 s (80 k-points, 9 steps) on 4 vCPUs (AMD EPYC).", "Our DFT code, PBEsol+U relaxation (6 atoms, 288 k-points, spin-polarised, 2 steps): 16 s on 16 vCPUs (AMD EPYC).", "Our DFT code, PBEsol+U single point with band energies, 2 runs (6 atoms, 288 k-points, spin-polarised): 9 s (bands at 58 k-points) and 16 s (bands at 230 k-points) on 16 vCPUs (AMD EPYC).", "Our DFT code, PBEsol+U DFPT permittivity and Born charges with their ground state (6 atoms, 128 k-points, 512-point k-mesh for the field's response in a reduced basis, 1,296-point k-mesh for the sum of the electric susceptibility, spin-polarised): 2.9 min on 16 vCPUs (AMD EPYC).", "phonopy, phonon spectrum and thermal properties from given force constants (3 atoms): 2 s on 4 vCPUs (AMD EPYC).", "phonopy, phonon density of states from given force constants (3 atoms): 2 s on 4 vCPUs (AMD EPYC).", "Together these used 4.0 vCPU-hours."]}}